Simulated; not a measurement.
{"formula": "Ag3Zn2Ga", "space_group": "Cmcm", "property": "orbital make-up of the electronic states", "method": {"name": "r²SCAN, with Löwdin's projections of the states", "program": "our DFT code", "known_error": "In our tests on 61 crystals, our DFT code and VASP agreed within 0.05 eV on a centre and 1 point on a share nine times in ten, but another choice of orbitals often changes a share by 10 to 60% of itself, and typically moves a centre by 0.1 eV, or by 0.3 for an early metal's d and 0.7 for a metal's p."}, "notes": ["Our DFT code projects the states on free atoms' orbitals, made orthogonal by Löwdin's method, and our own script averages over energy, so counts and shares are approximate.", "A shell's centre is the mean energy of the middle 80% of its filled states, over all its element's atoms, and its marks are the means around their 10% and 90% points. Its count includes its share of the bonds, so a formally empty shell has one too.", "In our tests against measurement (in arXiv:1505.05245 and arXiv:2007.11150), r²SCAN put the d states of Zn and Cd 1.6 to 3.2 eV too high.", "Energies are from the Fermi level, and states are counted down to −12 eV, or −17 for Zn 3d, Ga 4s and Ga 4p. A shell may have gaps between its marks, so its centre is a mean and needn't be a level. Weight in a distant band can pull a mark far out, and the centre too.", "Densities of states are of both spins, and are converged to about 5%, except beside narrow peaks and in dips. Those at the Fermi level are averaged over about 0.1 eV, so beside a steep edge they take in its tail."], "caution": "Some of these results are doubtful; see the notes after them.", "values": {"filled_shells": {"Ag 4d": {"electrons_per_atom": 9.8, "centre_eV": -5.34, "lower_mark_eV": -6.5, "upper_mark_eV": -4.1}, "Zn 3d": {"electrons_per_atom": 10.0, "centre_eV": -8.01, "lower_mark_eV": -8.5, "upper_mark_eV": -7.4}, "Ga 4s": {"electrons_per_atom": 1.5, "centre_eV": -6.75, "lower_mark_eV": -9.6, "upper_mark_eV": -1.5}, "Ga 4p": {"electrons_per_atom": 3.1, "centre_eV": -3.65, "lower_mark_eV": -7.3, "upper_mark_eV": -0.7}}, "states_at_the_fermi_level_per_eV_per_atom": 0.25, "mean_states_per_eV_per_atom_in_ranges_from_the_fermi_level": {"−1.5 to 0 eV": 0.24, "−0.3 to 0 eV": 0.22, "0 to 0.3 eV": 0.29, "0 to 1.5 eV": 0.32}, "shares_at_the_fermi_level_percent": {"Ga 4p": 21, "Ag 4d": 9, "Ga 4s": 7, "Zn 3d": 1, "the rest": 61}, "states_at_the_fermi_level_per_eV_per_atom_of_its_element": {"Ag 4d": 0.043, "Zn 3d": 0.007, "Ga 4s": 0.11, "Ga 4p": 0.32}}, "structure": {"cell": {"a": 5.66, "b": 13.851, "c": 5.027}, "sites": [["Ag", "4c", 0, 0.1369, 0.25], ["Ag", "8g", 0.2496, 0.3187, 0.25], ["Zn", "8e", 0.2591, 0, 0], ["Ga", "4c", 0, 0.6471, 0.25]], "relaxed_in": "r²SCAN", "starting_structure": "a calculated one from the Alexandria database"}, "ground_state": {"method": "r²SCAN", "program": "our DFT code", "energy_above_hull_meV_per_atom": 94, "magnetic_order": "none"}, "notes_on_the_results": {"notes": ["Within 1.5 eV of the Fermi level the density of states, per eV and atom and averaged over about 0.1 eV, is highest (0.38) at +0.80 eV. Within 1.5 eV of the Fermi level it is lowest (0.22) at −0.15 eV.", "The rest of the states lies in shells that aren't named, such as most elements' outer s, or in no orbital, as between the atoms. At the Fermi level it is so large that the named shells are a poor description. Most metals' empty p shells aren't projected on, so their neighbours' counts and shares take in part of that weight."]}, "run_times": {"this_property": ["Our DFT code, r²SCAN single point with density of states (12 atoms, 7×7×7 k-mesh, 13×13×13 k-mesh for the density of states): 35 s on 16 vCPUs (Intel Xeon)."]}}